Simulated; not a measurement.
{"formula": "Li2Ca7TlN2", "space_group": "Cmmm", "property": "Bader charges", "method": {"name": "r²SCAN, with Bader's analysis of the density", "program": "our DFT code", "known_error": "In our tests on over 100 crystals, our DFT code's and VASP's mean charges of an element differed by 0.01 e in the median, and by about 0.3 e at most, in perchlorates, where our DFT code's match a calculation with all the electrons."}, "notes": ["Sites are numbered by element in the order of the structure's list, and are given only where an element's atoms differ by 0.05 e or more.", "A Bader charge is not an oxidation state: in a salt it's usually smaller, and in an alloy it also counts how the atoms share the space.", "Our own script averages the atoms' charges, and gives any maximum of the density on a bond between two like atoms of a non-metal or metalloid to those atoms.", "Electrons between the atoms, as in an electride, count as an atom's unless the density has a maximum there.", "The values leave out spin–orbit coupling."], "structure": {"cell": {"a": 4.901, "b": 25.885, "c": 4.933}, "sites": [["Li", "4i", 0, 0.2137, 0], ["Ca", "2c", 0.5, 0, 0.5], ["Ca", "4i", 0, 0.4079, 0], ["Ca", "4j", 0, 0.0914, 0.5], ["Ca", "4j", 0, 0.3126, 0.5], ["Tl", "2a", 0, 0, 0], ["N", "4j", 0, 0.4011, 0.5]], "relaxed_in": "r²SCAN", "starting_structure": "a calculated one, made by putting other elements into a structure from the Materials Project or the Crystallography Open Database and relaxing it with the learned potential PET-OMat"}, "values": {"mean_charges_e": {"Li": 0.82, "Ca": 1.25, "Tl": -2.55, "N": -2.15}, "charges_of_unlike_sites_e": {"Ca1": 1.33, "Ca2": 1.31, "Ca3": 1.31, "Ca4": 1.09}, "mean_basin_volumes_Å3": {"Li": 5.2, "Ca": 17.9, "Tl": 57.3, "N": 22.9}, "electrons_outside_the_atoms_per_formula_unit": 3.56}, "ground_state": {"method": "r²SCAN", "program": "our DFT code", "energy_above_hull_meV_per_atom": 10, "magnetic_order": "none"}, "notes_on_the_results": {"notes": ["The density has maxima away from the nuclei, whose 3.56 electrons per formula unit belong to no atom.", "The basins leave out 24% of the cell, where the density is under 0.001 electrons per bohr³ or belongs to no atom."]}, "run_times": {"this_property": ["Our DFT code, r²SCAN single point with Bader charges (12 atoms, 280 k-points): 24 s on 16 vCPUs (Intel Xeon)."]}}